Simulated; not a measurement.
{"title": "F₂ breaking the Si–Ge back bond of (*Ge)₂(*GeH)SiH, on Si(100)-(2×1), with one H on each dimer atom", "sort": "cleavage of a back bond", "process": "chemical etching, by neutral molecules or atoms in a vacuum, with no ions, light or solvent", "equation": "(*Ge)₂(*GeH)SiH + F₂(g) → (*Ge)(*GeH)SiHF + *GeF", "notation": "A star marks an atom that is bound to the rest of the solid, a dot a dangling bond, and (g) one molecule or atom in the gas.", "surface": "Si(100)-(2×1), with one H on each dimer atom. Ge took the place of three of the Si atoms that bind the reacting atom to the solid.", "molecules": ["F₂, fluorine"], "series": [{"series": "A molecule breaks one of a surface atom's bonds (the proton's relay: none; the surface: Si(100)-(2×1), with one H on each dimer atom; the site: 1; the bond: to *Ge (a back bond); the atom's end groups: H; the atom's bonds to the solid: 3; the atom's replaced neighbours: 3 Ge)", "what_changes": "the etchant", "here": "F₂"}, {"series": "A molecule breaks one of a surface atom's bonds (the etchant: F₂; the proton's relay: none; the surface: Si(100)-(2×1), with one H on each dimer atom; the site: 1; the atom's end groups: H; the atom's bonds to the solid: 3; the atom's replaced neighbours: 3 Ge; the kind of bond: one to the solid)", "what_changes": "the bond", "here": "to *Ge (a back bond)"}, {"series": "A molecule breaks one of a surface atom's bonds (the etchant: F₂; the proton's relay: none; the surface: Si(100)-(2×1), with one H on each dimer atom; the site: 1; the atom's end groups: H; the atom's bonds to the solid: 3; the kind of bond: one to the solid)", "what_changes": "the atom's replaced neighbours, and where an atom has unlike bonds the one that breaks", "here": "3 Ge, bond to *Ge (a back bond)"}], "method": {"slab": "The slab was cut from the bulk crystal, with 7 atomic layers and an H-capped back. The lowest 2 layers and their H are held. For this record DFT relaxed all but the 32 held atoms of the slab's 80 (Ge₃Si₅₃H₂₄), in a periodic cell of 10.87 by 10.87 Å at 90° (1.18 nm²) that is 22.5 Å high.", "dft": "Plane-wave PAW DFT, with a cutoff of 570 eV (around which the plane waves fade out), a 2×2 mesh of k-points shifted from Γ by 0.5 and 0.5 of a step, Gaussian smearing of 0.01 eV and a dipole correction. Each gas is one molecule in a box, at the same cutoff. Structures were converged on r²SCAN+rVV10's own forces, to 0.03 eV/Å unless a doubt says otherwise, by our optimiser, in which a learned potential only chooses the next point. Each energy is then a single point with a search for lower electronic states, magnetic ones included. The values in HSE06-D3(BJ), rev-vdW-DF2, RPBE and ωB97M-V are such single points on r²SCAN+rVV10's structures, and not those methods' own minima or saddles. RPBE has no dispersion term, so can put a state that dispersion binds, as it does a large adsorbed molecule, far too high.", "search": "Paths were searched with the potential PET-MAD (PET-MAD-S 1.6, learned from r²SCAN without spin), with D3(BJ) added. From 2 choices of reacting atoms it relaxed 80 poses with the bonds half made, tried to climb from 16 of them to saddles, and drove the bonds from 26 other starts, and found 0 paths. A path, or another reaction altogether, may exist. Beside those counts, a second search from 40 new starts, with another learned potential, offered DFT no further path. Paths that begin after some other reaction were refused. That was so for 14 of the first search's tries, so another reaction may come first. Products with no other broken bond were also sought from every side of the bond. A further try sought open lines along which to lead the etchant to the bond, but none looked promising in PET-MAD, so DFT followed none.", "zero_point_terms": "They are harmonic, from the vibrations of 14 atoms at and around the reacting bonds, with all the others held."}, "known_errors": ["Where 17 saddles from the same search were set against experiments, mostly for small molecules on silicon and metals, r²SCAN+rVV10's energy from the gas was off by 0.38 eV on average (70% of their mean size), and too low in 16. Against seven measured activation energies of eliminations from silanes, halodisilanes and germanes in the gas, r²SCAN+rVV10 with zero-point terms was off by 0.18 eV on average (8%), and missed our mark on the changes between like reactions (0.28 eV off, or about 100% of their mean size). On those molecules ωB97M-V (7%) and CCSD(T) (5%) met our marks. The highest step of one atom's removal didn't predict the measured activation energies of eight whole etches of Si and SiO₂, and missed our mark. Three of those, all by halogens or their atoms, had a stage for which no path to a stable product was found, and the other five were off by 0.8 eV on average (about 80%).", "In a random 44 steps with a whole barrier, a harder search from another seed moved that by a mean 0.04 eV (3%), and lowered no highest saddle by over 0.05 eV, but in two it found only a barrier 0.3 or 0.5 eV (5 or 48%) higher. Of eight with a partial or stray path, it lowered one by 1.05 eV (75% of those barriers' mean). Of 11 with no barrier, it gave a saddle in one. ", "Energies are electronic ones, extrapolated to no smearing, with no zero-point, thermal or entropy terms and no spin–orbit coupling. They hold for this slab and coverage, and the slab's size wasn't varied for this case."], "doubts": ["In this step both of the molecule's halves form new bonds. A step in which one atom is taken and the rest escapes as a radical wasn't searched, and may be easier.", "This is the flat monohydride, whereas a wafer that was last cleaned in HF is rougher and richer in H."], "reacting_bonds": {"mechanism_searched": "The reacting Si atom gains F, and the Ge atom from which it parts gains F.", "where_the_product's_search_began": "directly", "bonds_to_form": ["Si49–F81", "Ge41–F82"], "bonds_to_break": ["F81–F82", "Si49–Ge41"]}, "outcome": "No path for this step was found, so the barrier is unknown. The search ended thus: “The search with the potential found no path.” The product is the lowest that a separate search with the potential found, relaxed by DFT.", "values": [{"quantity": "barrier", "definition": "No path was found.", "eV": null}, {"quantity": "reaction energy", "definition": "The energy of the surface after the step less that of the reactants apart. It's negative where the step releases energy.", "eV": {"r²SCAN+rVV10": -6.28, "HSE06-D3(BJ)": -6.04, "rev-vdW-DF2": -5.98, "RPBE": -5.44, "ωB97M-V": -6.34}, "agreement": "The slab's 4 methods with dispersion agree on the sign, and span 0.36 eV, or 6% of r²SCAN+rVV10's value. RPBE, without dispersion, has the same sign as r²SCAN+rVV10.", "zero_point_term_to_add_eV": {"r²SCAN+rVV10": 0.06}}], "states": {"about": "All of these are r²SCAN+rVV10's, unless a key names another method. An atom's number is its place in the cell, and a bonded neighbour is any atom within about 1.3 times the sum of the covalent radii, which at a saddle can be a mere contact. Energies count from the surface before the step, with any arriving gas far away. Stiff vibrations are the harmonic ones above 1300 cm⁻¹, of the atoms around the reacting bonds alone. Bader's charges are left out where their basins were doubtful, and on a slab with covalent bonds between like atoms, where their signs can mislead. Löwdin's are on another scale, and are too positive by the electrons that their orbitals miss, as their mean shows. A slab's gap and edges are those of the whole thin slab at its k-points, surface states and underside included, so they aren't the material's own. Those points omit Γ, so they can overstate even the slab's gap, and serve only to compare states. Where a molecule has no bound empty level, its LUMO is a state of its box. The dipole is the whole cell's, and is positive where its positive end is on top.", "in_order": [{"state": "the surface before the step", "is": "a minimum", "lengths_Å": {"Si49–Ge41": 2.38}, "stiff_vibrations_per_cm": [2065, 2161, 2165], "bonded_neighbours_Å": {"Ge41": "Si49 2.38, Si50 2.39, Si37 2.39, Si34 2.41", "Si49": "H73 1.49, Ge48 2.38, Ge41 2.38, Ge52 2.44"}, "loewdin_charges_e": {"Ge41": -0.1, "Si49": 0.23, "mean of all atoms": 0.04}, "gap_eV": {"r²SCAN+rVV10": 1.69, "HSE06-D3(BJ)": 2.12}, "band_edges_from_the_vacuum_eV": {"r²SCAN+rVV10": {"highest_filled": -5.19, "lowest_empty": -3.5}, "HSE06-D3(BJ)": {"highest_filled": -5.43, "lowest_empty": -3.31}}, "dipole_e_Å": 0.04}, {"state": "the arriving gas", "is": "a molecule of F₂", "lengths_Å": {"F81–F82": 1.4}, "bonded_neighbours_Å": {"F81": "F82 1.40", "F82": "F81 1.40"}, "loewdin_charges_e": {"F81": 0.02, "F82": 0.02, "mean of all atoms": 0.02}, "homo_lumo_gap_eV": {"r²SCAN+rVV10": 4.73, "HSE06-D3(BJ)": 7.19}}, {"state": "the surface after the step", "is": "a minimum", "energy_eV": -6.28, "lengths_Å": {"Si49–F81": 1.6, "Ge41–F82": 1.8, "F81–F82": 2.45, "Si49–Ge41": 3.86}, "stiff_vibrations_per_cm": [2051, 2104, 2183], "bonded_neighbours_Å": {"Ge41": "F82 1.80, Si34 2.37, Si50 2.38, Si37 2.39", "Si49": "H73 1.50, F81 1.60, Ge52 2.41, Ge48 2.44", "F81": "Si49 1.60", "F82": "Ge41 1.80"}, "loewdin_charges_e": {"Ge41": 0.45, "Si49": 0.91, "F81": -0.47, "F82": -0.48, "mean of all atoms": 0.04}, "gap_eV": {"r²SCAN+rVV10": 1.85, "HSE06-D3(BJ)": 2.28}, "band_edges_from_the_vacuum_eV": {"r²SCAN+rVV10": {"highest_filled": -5.56, "lowest_empty": -3.72}, "HSE06-D3(BJ)": {"highest_filled": -5.82, "lowest_empty": -3.54}}, "dipole_e_Å": -0.18}]}, "structures": {"about": "Positions in Å of the reacting groups and the atoms that hold them, with the vacuum along +z. The minima and saddles are r²SCAN+rVV10's. The slab is periodic in its plane, so two bonded atoms may be printed a cell apart.", "the surface before the step": "Si34 2.70 8.17 12.47; Si37 5.45 5.42 12.24; Ge41 4.15 6.74 13.76; Ge48 1.42 4.00 13.76; Si49 3.22 4.93 15.01; Si50 5.98 7.66 14.98; Ge52 4.95 3.20 14.99; H73 2.85 5.30 16.41", "the surface after the step": "Si34 2.69 8.27 12.36; Si37 5.42 5.38 12.24; Ge41 4.25 6.98 13.58; Ge48 1.43 3.93 13.92; Si49 3.01 4.07 15.78; Si50 6.02 7.69 14.99; Ge52 5.07 3.04 15.08; H73 2.51 2.92 16.60; F81 3.09 5.20 16.91; F82 3.07 6.19 14.67"}, "run_times": ["r²SCAN+rVV10 relaxation, with the learned potential PET-MAD choosing the steps, 6 runs (80 to 82 atoms): 28 to 68 s each on 16 vCPUs (AMD EPYC, AMD EPYC 9R45, Intel Xeon).", "r²SCAN+rVV10 single point, with a search for lower electronic states, 8 runs (80 to 82 atoms): 48 to 209 s each on 16 vCPUs (AMD EPYC, Intel Xeon).", "search for the step's paths with the learned potential PET-MAD and D3(BJ), 2 runs (82 atoms): 614 to 5,310 s each on 16 vCPUs (AMD EPYC).", "starts for a second search with the learned potential PET-MAD and D3(BJ), 2 runs (82 atoms): 160 to 297 s each on 8 vCPUs (AMD EPYC, Intel Xeon).", "searches for saddles and their ends with a learned potential, and not DFT, 2 runs (82 atoms): 116 to 221 s each on one shared H100.", "search for the lowest product with the learned potential PET-MAD and D3(BJ) (82 atoms): 228 s on 16 vCPUs (AMD EPYC).", "r²SCAN+rVV10 relaxation of a molecule in the DFT code, with the learned potential PET-MAD choosing the steps (2 atoms): 16 s on 8 vCPUs (AMD EPYC).", "r²SCAN+rVV10 single point of a molecule in the DFT code, with a search for lower electronic states (2 atoms): 18 s on 8 vCPUs (AMD EPYC).", "rev-vdW-DF2 single point of a molecule in the DFT code, with a search for lower electronic states (2 atoms): 8 s on 8 vCPUs (AMD EPYC).", "RPBE single point of a molecule in the DFT code, with a search for lower electronic states (2 atoms): 5 s on 8 vCPUs (AMD EPYC).", "HSE06-D3(BJ) single point of a molecule in the DFT code, with a search for lower electronic states (2 atoms): 14 s on 8 vCPUs (AMD EPYC).", "ωB97M-V single point of a molecule in the DFT code, with a search for lower electronic states (2 atoms): 33 s on 8 vCPUs (AMD EPYC).", "rev-vdW-DF2 single point, with a search for lower electronic states, 4 runs (80 to 82 atoms): 38 to 86 s each on 16 vCPUs (AMD EPYC, Intel Xeon).", "RPBE single point, with a search for lower electronic states, 4 runs (80 to 82 atoms): 27 to 123 s each on 16 vCPUs (AMD EPYC, Intel Xeon).", "HSE06-D3(BJ) single point, with a search for lower electronic states, 3 runs (80 to 82 atoms): 273 to 481 s each on 16 vCPUs (AMD EPYC, Intel Xeon).", "ωB97M-V single point, with a search for lower electronic states, 3 runs (80 to 82 atoms): 1,257 to 2,940 s each on 16 vCPUs (Intel Xeon).", "r²SCAN+rVV10 force constants by finite differences in the DFT code, 4 runs (80 to 82 atoms): 1,072 to 1,859 s each on 16 vCPUs (AMD EPYC 9755).", "r²SCAN+rVV10 force constants by finite differences in the DFT code (2 atoms): 20 s on 8 vCPUs (AMD EPYC).", "r²SCAN+rVV10 search for saddles and their ends in the DFT code, with the learned potential PET-MAD choosing the steps (82 atoms): 347 s on 16 vCPUs (Intel Xeon).", "HSE06-D3(BJ) single point, with a search for lower electronic states (80 atoms): 14 s on one H200.", "ωB97M-V single point, with a search for lower electronic states (80 atoms): 38 s on one H200.", "search for open lines to the bond with the learned potential PET-MAD and D3(BJ) (82 atoms): 472 s on 16 vCPUs (AMD EPYC).", "search for an intact product with the learned potential PET-MAD and D3(BJ) (82 atoms): 319 s on 16 vCPUs (AMD EPYC)."]}